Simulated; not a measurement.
{"formula": "SrPdWO6", "space_group": "P312", "property": "lattice thermal conductivity", "of": {"temperature_K": 300}, "method": {"name": "the phonons' Boltzmann equation with three-phonon, four-phonon and isotope scattering, and wave-like tunnelling between branches, on forces from r²SCAN", "program": "The DFT code, phono3py 4.13 and FourPhonon 1.3, with our own scripts for the force constants", "known_error": "In our test of r²SCAN near 300 K on 44 crystals that are bonded in three dimensions, it lay typically 13% above single crystals' measured values and 50% above polycrystals', and one in ten was off by a factor of 2."}, "notes": ["The crystal is taken as perfectly ordered, and any mixing of its elements on one kind of site, as in a solid solution, would usually lower the conductivity, and greatly if their masses differ widely.", "The conductivity is a mean over directions, for the perfect lattice as it is at 0 K, whether or not that survives to this temperature.", "The force constants were fitted to the forces in 158 randomly displaced supercells, with Born charges found by perturbation theory with r²SCAN.", "The strongest bonds set the cubic forces' share, which says little of a loosely held atom.", "The carriers' medians are weighted by the heat that each mode carries, and that of the free path needn't be the product of the other two. These medians follow whichever modes still carry the heat, so more scattering can raise them.", "Branches are counted from the lowest at each wavevector.", "The phonons' mesh has 1,089 wavevectors, and a listed mode's share of the heat is that of all its equivalent wavevectors together. The modes nearest Γ also stand for the longer waves that the mesh misses, so their shares, and those of the lowest frequencies, depend on the mesh.", "Tunnelling between branches is in the conductivity, and is left out of the shares of the heat and of the medians.", "Wavevectors q are in the reciprocal axes of the conventional cell.", "The values leave out spin–orbit coupling.", "The remaining notes are on the crystal's structure and ground state.", "In our tests on compounds of Rh, Ir, Pd, Pt or Au with oxygen or a halogen, the gap in r²SCAN was typically 30 to 50% narrower than HSE06's, which may itself be too wide."], "structure": {"cell": {"a": 5.215, "c": 5.342}, "sites": [["Sr", "1a", 0, 0, 0], ["Pd", "1d", "1/3", "2/3", 0.5], ["W", "1f", "2/3", "1/3", 0.5], ["O", "6l", 0.3824, 0.0112, 0.702]], "relaxed_in": "r²SCAN", "starting_structure": "a calculated one from the Alexandria database"}, "values": {"conductivity_W_per_m_K": 4.6, "conductivity_by_axis_W_per_m_K": {"a": 5.4, "b": 5.4, "c": 3.0}, "isotopically_pure_conductivity_W_per_m_K": 4.6, "conductivity_in_100_nm_grains_W_per_m_K": 3.4, "conductivity_by_axis_within_one_100_nm_grain_W_per_m_K": {"a": 4.0, "b": 4.0, "c": 2.2}, "frequency_below_which_heat_is_carried_in_100_nm_grains_cm-1": {"50%": 67, "90%": 226}, "percent_of_heat_by_the_lowest_three_branches_in_100_nm_grains": 77, "lattice_thermal_diffusivity_mm2_per_s": 2.0, "isochoric_heat_capacity_MJ_per_m3_K": 2.24, "heat_carriers": {"median_free_path_nm": 21, "median_speed_km_per_s": 2.4, "median_lifetime_ps": 8.4, "percent_of_heat_capacity_that_carries_half_the_heat": 1.8}, "frequency_below_which_heat_is_carried_cm-1": {"50%": 60, "90%": 148}, "percent_of_heat_by_frequency_cm-1": {"0 to 50": 42, "50 to 100": 40, "100 to 150": 8, "150 to 200": 2, "200 to 250": 2, "250 to 300": 2, "over 300": 4}, "percent_of_heat_by_branch": {"1": 22, "2": 29, "3": 33, "4": 3, "5": 2, "6": 2, "7 to 27": 10}, "modes_that_carry_the_most_heat": [{"branch": 3, "at": "q = (1/11, 0, 0)", "equivalent_wavevectors": 6, "frequency_cm-1": 39, "speed_km_per_s": 5.7, "lifetime_ps": 44, "percent_of_heat": 9.9}, {"branch": 3, "at": "q = (1/11, 0, 1/9)", "equivalent_wavevectors": 12, "frequency_cm-1": 47, "speed_km_per_s": 5.0, "lifetime_ps": 12, "percent_of_heat": 3.8}, {"branch": 1, "at": "q = (1/11, 0, 1/9)", "equivalent_wavevectors": 12, "frequency_cm-1": 22, "speed_km_per_s": 2.4, "lifetime_ps": 41, "percent_of_heat": 3.1}, {"branch": 3, "at": "q = (0, 0, 1/9)", "equivalent_wavevectors": 2, "frequency_cm-1": 28, "speed_km_per_s": 3.9, "lifetime_ps": 53, "percent_of_heat": 2.3}, {"branch": 2, "at": "q = (1/11, 0, 1/9)", "equivalent_wavevectors": 12, "frequency_cm-1": 25, "speed_km_per_s": 2.6, "lifetime_ps": 25, "percent_of_heat": 2.3}, {"branch": 2, "at": "q = (1/11, 0, 0)", "equivalent_wavevectors": 6, "frequency_cm-1": 21, "speed_km_per_s": 2.9, "lifetime_ps": 34, "percent_of_heat": 2.1}, {"branch": 2, "at": "q = (1/11, 1/11, 0)", "equivalent_wavevectors": 6, "frequency_cm-1": 33, "speed_km_per_s": 2.8, "lifetime_ps": 44, "percent_of_heat": 1.9}, {"branch": 3, "at": "q = (2/11, 0, 1/9)", "equivalent_wavevectors": 12, "frequency_cm-1": 78, "speed_km_per_s": 4.8, "lifetime_ps": 7.5, "percent_of_heat": 1.7}], "heat_capacity_weighted_anharmonic_linewidth_percent_of_frequency": 1.5, "cubic_forces_at_classical_thermal_displacements_percent_of_harmonic": 16, "four_phonon_percent_of_heat_carrying_phonons_scattering": 5, "tunnelling_percent_of_conductivity": 4}, "ground_state": {"method": "r²SCAN", "program": "dft", "energy_above_hull_meV_per_atom": 86, "magnetic_order": "none"}, "notes_on_the_results": {"notes": ["The conductivity would be 5% higher without four-phonon scattering, and 1% higher in the relaxation-time approximation.", "Our own correction for the longest sound waves, which phono3py's mesh samples poorly, gives 10% of the conductivity.", "The grains' walls are taken to scatter every phonon. The conductivity in grains includes 0.18 W/(m K) of tunnelling, which was calculated again with the walls' scattering added to the modes' widths. The values by axis within one grain include tunnelling.", "Tunnelling isn't calculated again for the mean values without four-phonon scattering and with one isotope of each element, but is held at 0.18 W/(m K).", "By the fitted force constants, the lowest optical mode at Γ is 94 cm⁻¹, moving the atoms mostly along c, with 34% of its kinetic energy on O, 29% on Pd, 21% on Sr and 16% on W; and the lowest mode of the waves that double the cell, at L, is 36 cm⁻¹, moving the atoms mostly perpendicular to c, with 36% of its kinetic energy on W, 35% on Sr, 17% on O and 12% on Pd. Under 40 cm⁻¹ the fit can be off by tens of cm⁻¹, and can hide a weak instability. A mode can be low because its atoms are heavy, so these shares needn't show which atom is held most loosely.", "A separate calculation of its harmonic spectrum, by frozen waves, found no imaginary mode at its own wavevectors."]}, "run_times": {"this_property": ["Drawing of randomly displaced supercells: 1 s on 4 vCPUs (Intel Xeon).", "r²SCAN single point, 106 runs: from 6 s (36 atoms, 16 k-points) to 31 s (45 atoms, 12 k-points) on 16 vCPUs, summing to 18 min.", "r²SCAN single point, 56 runs: from 9 s (27 atoms, 12 k-points) to 41 s (27 atoms, 3×3×3 k-mesh) on 4 vCPUs, summing to 22 min.", "r²SCAN DFPT permittivity and Born charges with their ground state (9 atoms, 5×5×5 k-mesh, further k-points of its own for the field's response): 9 s on 16 vCPUs (AMD EPYC).", "phono3py and FourPhonon, phonon Boltzmann transport with three-phonon scattering and randomly sampled four-phonon processes, after a fit of force constants to given forces (9 atoms, 1,089 three-phonon q-points): 4.2 min on 16 vCPUs (AMD EPYC).", "Together these used 7.4 vCPU-hours."]}}